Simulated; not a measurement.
{"formula": "Sc3Ni8Sn", "space_group": "P3m1", "property": "Bader charges", "method": {"name": "r²SCAN, with Bader's analysis of the density", "program": "our DFT code", "known_error": "In our tests on over 100 crystals, our DFT code's and VASP's mean charges of an element differed by 0.01 e in the median, and by about 0.3 e at most, in perchlorates, where our DFT code's match a calculation with all the electrons."}, "notes": ["Sites are numbered by element in the order of the structure's list, and are given only where an element's atoms differ by 0.05 e or more.", "A Bader charge is not an oxidation state: in a salt it's usually smaller, and in an alloy it also counts how the atoms share the space.", "Our own script averages the atoms' charges, and gives any maximum of the density on a bond between two like atoms of a non-metal or metalloid to those atoms.", "Electrons between the atoms, as in an electride, count as an atom's unless the density has a maximum there.", "The values leave out spin–orbit coupling."], "caution": "The crystal's structure or ground state is in some doubt; see the notes after the results.", "values": {"mean_charges_e": {"Sc": 1.53, "Ni": -0.58, "Sn": 0.05}, "charges_of_unlike_sites_e": {"Ni1": -0.64, "Ni2": -0.41, "Ni3": -0.63, "Ni4": -0.56}, "mean_basin_volumes_Å3": {"Sc": 10.5, "Ni": 13.8, "Sn": 18.8}}, "structure": {"cell": {"a": 4.854, "c": 7.894}, "sites": [["Sc", "1a", 0, 0, 0], ["Sc", "1a", 0, 0, 0.3782], ["Sc", "1b", "1/3", "2/3", 0.52], ["Ni", "1c", "2/3", "1/3", 0.4369], ["Ni", "1c", "2/3", "1/3", 0.9415], ["Ni", "3d", 0.499, 0.501, 0.1935], ["Ni", "3d", 0.8336, 0.1664, 0.6892], ["Sn", "1b", "1/3", "2/3", 0.8885]], "relaxed_in": "r²SCAN", "starting_structure": "a calculated one from the Alexandria database"}, "ground_state": {"method": "r²SCAN", "program": "our DFT code", "energy_above_hull_meV_per_atom": 23, "magnetic_order": "antiferromagnetic", "kind_of_order_is_decided_in_this_method": false}, "notes_on_the_results": {"notes": ["The remaining notes are on the crystal's structure and ground state.", "Another structure of this formula, one from Alexandria in space group R3m, lies 12 meV per atom below the crystal.", "The magnetic order is undecided, since the lowest states are too close to rank with confidence. DFT often gives a metal weak moments that the real one lacks, so this one's may not be real."]}, "run_times": {"this_property": ["Our DFT code, r²SCAN single point with Bader charges (24 atoms, 400 k-points, spin-polarised): 4.0 min on 16 vCPUs (Intel Xeon)."]}}